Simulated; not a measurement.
{"formula": "Nb2C", "space_group": "P-31m", "property": "orbital make-up of the electronic states", "method": {"name": "r²SCAN, with Löwdin's projections of the states", "program": "our DFT code", "known_error": "In our tests on 61 crystals, our DFT code and VASP agreed within 0.05 eV on a centre and 1 point on a share nine times in ten, but another choice of orbitals often changes a share by 10 to 60% of itself, and typically moves a centre by 0.1 eV, or by 0.3 for an early metal's d and 0.7 for a metal's p."}, "notes": ["Our DFT code projects the states on free atoms' orbitals, made orthogonal by Löwdin's method, and our own script averages over energy, so counts and shares are approximate.", "A shell's centre is the mean energy of the middle 80% of its filled states, over all its element's atoms, and its marks are the means around their 10% and 90% points. Its count includes its share of the bonds, so a formally empty shell has one too.", "Energies are from the Fermi level, and states are counted down to −17 eV. A shell may have gaps between its marks, so its centre is a mean and needn't be a level. Weight in a distant band can pull a mark far out, and the centre too.", "Densities of states are of both spins, and are converged to about 5%, except beside narrow peaks and in dips. Those at the Fermi level are averaged over about 0.1 eV, so beside a steep edge they take in its tail.", "The rest of the states lies in shells that aren't named, such as most elements' outer s, or in no orbital, as between the atoms. Most metals' empty p shells aren't projected on, so their neighbours' counts and shares take in part of that weight."], "caution": "The crystal's structure or ground state is in some doubt; see the notes after the results.", "values": {"filled_shells": {"Nb 4d": {"electrons_per_atom": 4.0, "centre_eV": -2.48, "lower_mark_eV": -6.7, "upper_mark_eV": -0.5}, "C 2p": {"electrons_per_atom": 3.2, "centre_eV": -4.01, "lower_mark_eV": -5.5, "upper_mark_eV": -2.1}}, "states_at_the_fermi_level_per_eV_per_atom": 0.37, "mean_states_per_eV_per_atom_in_ranges_from_the_fermi_level": {"−1.5 to 0 eV": 0.71, "−0.3 to 0 eV": 0.48, "0 to 0.3 eV": 0.36, "0 to 1.5 eV": 0.41}, "shares_at_the_fermi_level_percent": {"Nb 4d": 88, "C 2p": 6, "the rest": 6}, "states_at_the_fermi_level_per_eV_per_atom_of_its_element": {"Nb 4d": 0.48, "C 2p": 0.065}}, "structure": {"cell": {"a": 5.431, "c": 4.948}, "sites": [["Nb", "6k", 0.3376, 0, 0.2491], ["C", "1a", 0, 0, 0], ["C", "2d", "1/3", "2/3", 0.5]], "relaxed_in": "r²SCAN", "starting_structure": "a calculated one from the Materials Cloud three-dimensional crystals database, as copied in the data set Massive Atomic Diversity"}, "ground_state": {"method": "r²SCAN", "program": "our DFT code", "energy_above_hull_meV_per_atom": 21, "magnetic_order": "none"}, "notes_on_the_results": {"notes": ["Within 1.5 eV of the Fermi level the density of states, per eV and atom and averaged over about 0.1 eV, is highest (1.23) at −0.85 eV. It stays above half of that from −1.08 to −0.63 eV. Within 1.5 eV of the Fermi level it is lowest (0.34) at +0.45 eV.", "The remaining notes are on the crystal's structure and ground state.", "The crystal lies 21 meV per atom above another structure of this formula, one from the Materials Project in space group Pnma."]}, "run_times": {"this_property": ["Our DFT code, r²SCAN single point with density of states (9 atoms, 448 k-points, 2,548-point k-mesh for the density of states): 10 s on 16 vCPUs (AMD EPYC)."]}}